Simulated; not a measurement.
{"formula": "PdPtAu4", "space_group": "Amm2", "property": "Bader charges", "method": {"name": "r²SCAN, with Bader's analysis of the density", "program": "our DFT code", "known_error": "In our tests on over 100 crystals, our DFT code's and VASP's mean charges of an element differed by 0.01 e in the median, and by about 0.3 e at most, in perchlorates, where our DFT code's match a calculation with all the electrons."}, "notes": ["A Bader charge is not an oxidation state: in a salt it's usually smaller, and in an alloy it also counts how the atoms share the space.", "Our own script averages the atoms' charges, and gives any maximum of the density on a bond between two like atoms of a non-metal or metalloid to those atoms.", "Electrons between the atoms, as in an electride, count as an atom's unless the density has a maximum there.", "The values leave out spin–orbit coupling."], "values": {"mean_charges_e": {"Pd": 0.08, "Pt": -0.09, "Au": 0.0}, "mean_basin_volumes_Å3": {"Pd": 15.3, "Pt": 17.0, "Au": 17.0}}, "structure": {"cell": {"a": 4.807, "b": 2.854, "c": 14.608}, "sites": [["Pd", "2a", 0, 0, 0], ["Pt", "2b", 0.5, 0, 0.2206], ["Au", "2a", 0, 0, 0.3346], ["Au", "2a", 0, 0, 0.6663], ["Au", "2b", 0.5, 0, 0.5548], ["Au", "2b", 0.5, 0, 0.8874]], "relaxed_in": "r²SCAN", "starting_structure": "a calculated one from the Alexandria database"}, "ground_state": {"method": "r²SCAN", "program": "our DFT code", "energy_above_hull_meV_per_atom": 52, "magnetic_order": "none"}, "run_times": {"this_property": ["Our DFT code, r²SCAN single point with Bader charges (6 atoms, 972 k-points): 37 s on 4 vCPUs (AMD EPYC)."]}}